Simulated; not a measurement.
{"material": "amorphous SiO₂/largely crystalline HfO₂ with an oxide layer of 50% Sn and 50% Ti, at 10.9×10¹⁴ cations/cm²", "family": "thinner and thicker dipole layers between amorphous silica and largely crystalline hafnia", "design": {"dopant": "Ti", "codopant": "Sn", "share": 50, "cations": 12}, "added_cations_1e14_per_cm2": {"Sn": 5.44, "Ti": 5.44}, "method": "Learned potentials made this structure. NEP89 quenched the two films, and PET-MAD relaxed them, and then, with every mass set to 25 u, melted the middle of the stack at 5000 K, held it at 3200 K for 4.5 ps, cooled it to 1400 K in 9 ps and then to 100 K, and relaxed it. r²SCAN at 500 eV (PAW, Γ point, dipole correction) then relaxed it for up to 12 steps, towards 0.12 eV/Å. Atoms tagged 0 stayed where the potentials put them, and those tagged 2 moved as one body. The undoped stacks' and crystalline oxides' values were calculated beforehand in the DFT code, with the same PAW files. A threshold shift is the vacuum step of a blank, which is the same stack with a layer of HfO₂, less this stack's. The blank's layer has as many cations as this one. What HSE06 adds to the blank is taken from a blank with eight. No cell was tested for whether bonds still join the silica to the hafnia.", "check_against_measurements": "At this dose the method failed its check. With La, Al and Y, mean shifts from the blank were 0.37 V off, where predicting no shift gives 0.29, though the three came out in the measured order. From the stack with no layer, which wasn't the check's zero, they were 0.20 V off. The measured values were interpolated or scaled from other doses, and the other elements and quantities are unchecked at this one. No measured shift was compared for Sn. Measured with Ti alone, in other stacks: about +0.25 V for 1 nm of its oxide (Maeng et al., Applied Physics Letters 96, 082905, 2010).", "limits": "There is no silicon channel, gate metal or fixed charge, and the layer was put at the interface by hand. The potentials have no explicit long-range electrostatics. PET-MAD's energies favour large dipoles more than r²SCAN's do, so it probably exaggerates differences between layers. The slab's free faces can set its gap. The melt's height is fixed by an assumed volume for each oxide, which the added thickness mostly repeats.", "note": "This is one small glass. Its step scatters from glass to glass by 0.6 to 1.2 V, depending on the layer, so only the mean of many is a prediction. A state's shares are as the DFT code divides it among the atoms, and another division would give other shares.", "zero_of_the_shifts": "The blank only adds HfO₂ to HfO₂, which should shift nothing, yet its vacuum step lies 0.41 ± 0.05 V from that of the stack with no layer, for an unknown cause. So the zero of these shifts is unsure by about that much, and those from the blank were mostly more negative than the measured ones. This layer's mean shift is negative from the blank and positive from the stack with no layer, so the calculation doesn't show which way it moves a threshold.", "threshold_shift_of_all_cells_V": {"mean": -0.137, "standard_error": 0.065, "cells": 120, "mean_from_the_stack_with_no_layer": 0.294}, "r2SCAN": {"vacuum_step_hafnia_less_silica_eV": -2.277, "slab_gap_eV": 2.931, "highest_filled_state_shares": {"O": 0.94, "Si": 0.03, "Hf": 0.01, "Ti": 0.02, "Sn": 0.0}, "lowest_empty_state_shares": {"O": 0.21, "Si": 0.0, "Hf": 0.02, "Ti": 0.74, "Sn": 0.03}, "threshold_shift_V": 0.669, "largest_force_left_eV_per_angstrom": 0.084, "dopants": {"Sn": {"effective_coordination_number": 5.02, "oxygen_bond_angstrom": 2.021, "share_of_its_oxygens_on_Si": 0.27, "share_of_its_oxygens_on_Hf": 0.58}, "Ti": {"effective_coordination_number": 4.48, "oxygen_bond_angstrom": 1.882, "share_of_its_oxygens_on_Si": 0.3, "share_of_its_oxygens_on_Hf": 0.43}}, "Si_O_Si_bridges": 40, "oxygens_on_one_Si": 16, "O_O_bonds": 0}, "structure_from_the_learned_potentials": {"cell_angstrom": [10.5, 10.5, 31.0], "elements": "O Si O O O O Si O O O Si O O O Si O O Si O Si O Si O O O Si O Si Si O Si Si O O O O Si O O O O O Si O O O O O Si Si Si Si O O O O O O O O Si O O Si Si Si O O Si O Si O Hf O O O Hf Hf Hf O O O Hf Hf O O O Hf Hf O O Hf O O O O Hf O O Hf Hf Hf O O O O O O Hf O Hf O O O O O Hf O Hf Hf O Hf O Hf O O O O O O Hf O Hf O O O O O Hf Hf O O O O Ti Ti O O Sn O O O Sn O O O O Ti O O Sn O Ti Sn O O O Ti O Sn O Sn O O O O O Ti O O", "tags": "101011110110010110111010100010111101110000100001001010100100000101101100222222211122122112121111122112221122211121212121212121212211221212111211111111111111111111111111111111111111", "positions_angstrom": [[5.726, 0.945, 13.203], [9.276, 6.598, 9.063], [1.388, 10.225, 10.675], [2.996, 5.014, 5.346], [7.559, 1.962, 11.684], [6.893, 4.51, 11.285], [2.548, 5.083, 12.408], [10.37, 0.195, 12.844], [1.563, 6.036, 7.077], [8.656, 6.342, 10.514], [0.092, 0.553, 11.285], [9.256, 2.443, 7.63], [2.486, 1.594, 9.07], [4.445, 4.944, 15.271], [8.118, 1.306, 7.519], [9.178, 0.286, 10.506], [4.084, 4.631, 12.141], [5.619, 5.34, 8.617], [3.858, 0.574, 11.344], [2.82, 0.338, 10.108], [6.198, 3.476, 13.562], [3.418, 9.474, 7.6], [6.428, 10.29, 10.944], [8.483, 7.932, 8.544], [10.207, 7.648, 13.325], [4.455, 5.193, 6.049], [5.246, 6.572, 5.686], [1.819, 4.564, 6.413], [8.952, 2.659, 15.357], [4.248, 5.209, 7.707], [5.201, 10.429, 12.047], [0.479, 3.532, 10.537], [2.176, 4.506, 13.888], [9.422, 3.897, 10.772], [0.328, 7.123, 9.009], [9.868, 6.646, 15.987], [2.963, 4.332, 15.301], [1.535, 4.496, 11.287], [0.644, 3.569, 8.918], [4.739, 2.2, 7.763], [10.146, 8.079, 6.635], [4.772, 8.794, 7.024], [8.429, 4.996, 11.393], [6.522, 4.073, 8.098], [7.016, 1.912, 6.485], [3.622, 9.763, 9.203], [6.17, 6.789, 8.145], [6.874, 6.275, 15.096], [5.922, 2.996, 7.007], [5.887, 7.631, 6.771], [7.619, 0.831, 10.497], [8.675, 8.676, 7.119], [7.63, 8.484, 14.349], [8.685, 10.321, 7.168], [0.637, 2.065, 11.164], [0.257, 4.085, 6.31], [2.465, 3.141, 6.935], [8.882, 5.268, 12.892], [2.119, 8.528, 7.453], [7.323, 1.287, 8.934], [10.026, 3.853, 7.764], [3.101, 0.407, 6.867], [5.366, 3.873, 5.747], [5.484, 5.279, 11.617], [0.922, 7.451, 7.516], [6.89, 2.074, 13.178], [8.007, 1.785, 14.334], [9.201, 5.213, 8.164], [7.99, 9.372, 15.738], [5.076, 5.594, 10.086], [3.167, 1.871, 7.615], [7.318, 8.254, 6.281], [9.711, 2.329, 24.124], [8.356, 9.333, 25.585], [3.105, 5.829, 25.595], [8.355, 5.828, 25.586], [9.724, 5.828, 24.118], [7.054, 4.076, 25.224], [9.723, 9.33, 24.116], [1.751, 9.438, 22.019], [4.253, 9.186, 22.023], [9.424, 9.194, 21.964], [1.809, 7.578, 25.225], [7.06, 7.579, 25.216], [1.19, 2.334, 18.13], [8.297, 0.593, 23.635], [5.906, 2.331, 25.653], [0.246, 6.012, 20.326], [0.36, 2.272, 19.929], [3.047, 4.071, 23.644], [0.232, 6.231, 18.222], [1.801, 0.581, 25.232], [9.423, 5.75, 21.873], [1.665, 2.285, 21.566], [9.0, 3.389, 19.665], [3.936, 4.154, 20.017], [5.145, 2.461, 20.058], [0.653, 2.329, 25.654], [5.576, 4.077, 23.84], [5.615, 0.924, 17.19], [2.657, 4.114, 21.552], [4.471, 5.829, 24.122], [0.328, 4.076, 23.842], [5.916, 5.834, 25.644], [9.518, 0.525, 20.032], [1.176, 7.813, 20.155], [3.06, 7.581, 23.64], [5.575, 0.583, 23.84], [4.459, 2.33, 24.131], [2.863, 2.799, 15.8], [2.897, 0.627, 21.567], [4.193, 5.928, 21.928], [5.917, 9.328, 25.646], [6.502, 4.054, 19.814], [5.586, 7.581, 23.828], [1.68, 5.949, 21.798], [7.054, 0.582, 25.223], [7.016, 9.546, 21.379], [4.471, 9.331, 24.124], [8.759, 6.694, 17.781], [3.097, 2.332, 25.613], [2.792, 7.656, 21.573], [8.298, 4.07, 23.636], [7.987, 3.922, 21.442], [0.664, 5.832, 25.649], [3.926, 7.706, 19.842], [3.105, 9.332, 25.596], [4.145, 2.436, 21.963], [0.327, 0.583, 23.841], [3.046, 0.593, 23.645], [5.351, 5.765, 20.174], [6.842, 2.188, 21.493], [1.802, 4.076, 25.231], [8.348, 2.331, 25.604], [6.921, 5.688, 21.665], [0.338, 7.58, 23.831], [10.452, 2.155, 14.942], [8.311, 7.581, 23.631], [8.168, 0.69, 21.562], [7.94, 7.479, 21.48], [9.425, 2.372, 22.002], [0.663, 9.326, 25.647], [1.056, 4.204, 20.146], [9.033, 7.238, 19.784], [1.402, 8.005, 13.331], [2.524, 1.661, 17.157], [6.457, 7.517, 20.084], [4.837, 9.058, 12.823], [5.367, 9.22, 20.276], [2.467, 8.096, 17.313], [1.75, 7.568, 15.049], [5.195, 6.057, 18.131], [5.699, 7.756, 14.056], [4.038, 1.932, 18.252], [6.856, 10.457, 16.002], [1.96, 9.784, 14.001], [2.12, 5.212, 16.425], [2.682, 9.42, 15.705], [8.802, 2.359, 16.978], [8.017, 8.347, 17.0], [0.334, 9.549, 20.569], [4.51, 0.527, 20.35], [7.726, 3.199, 18.181], [8.783, 6.561, 14.306], [2.367, 6.713, 12.45], [5.891, 6.513, 12.562], [1.618, 0.426, 19.899], [0.287, 0.389, 14.63], [3.878, 0.206, 16.297], [6.35, 4.345, 15.329], [5.356, 9.468, 18.245], [4.45, 7.752, 17.639], [6.223, 2.909, 16.713], [1.425, 0.148, 16.3], [6.67, 1.59, 18.842], [8.459, 4.195, 15.214], [9.471, 9.96, 15.43], [1.239, 6.694, 16.671], [7.814, 4.998, 17.712], [4.504, 8.163, 15.609]]}, "structure_after_r2SCAN": {"cell_angstrom": [10.5, 10.5, 31.0], "elements": "O Si O O O O Si O O O Si O O O Si O O Si O Si O Si O O O Si O Si Si O Si Si O O O O Si O O O O O Si O O O O O Si Si Si Si O O O O O O O O Si O O Si Si Si O O Si O Si O Hf O O O Hf Hf Hf O O O Hf Hf O O O Hf Hf O O Hf O O O O Hf O O Hf Hf Hf O O O O O O Hf O Hf O O O O O Hf O Hf Hf O Hf O Hf O O O O O O Hf O Hf O O O O O Hf Hf O O O O Ti Ti O O Sn O O O Sn O O O O Ti O O Sn O Ti Sn O O O Ti O Sn O Sn O O O O O Ti O O", "tags": "101011110110010110111010100010111101110000100001001010100100000101101100222222211122122112121111122112221122211121212121212121212211221212111211111111111111111111111111111111111111", "positions_angstrom": [[5.734, 0.892, 13.176], [9.276, 6.598, 9.063], [1.383, 10.183, 10.63], [2.996, 5.014, 5.346], [7.593, 1.888, 11.666], [6.933, 4.448, 11.255], [2.633, 5.016, 12.352], [10.333, 0.14, 12.771], [1.563, 6.036, 7.077], [8.661, 6.331, 10.516], [0.072, 0.493, 11.214], [9.256, 2.443, 7.63], [2.486, 1.594, 9.07], [4.581, 4.898, 15.222], [8.118, 1.306, 7.519], [9.165, 0.207, 10.44], [4.162, 4.528, 12.123], [5.619, 5.34, 8.617], [3.836, 0.535, 11.359], [2.814, 0.33, 10.099], [6.307, 3.402, 13.572], [3.418, 9.474, 7.6], [6.41, 10.243, 10.911], [8.483, 7.932, 8.544], [10.253, 7.705, 13.056], [4.455, 5.193, 6.049], [5.246, 6.572, 5.686], [1.819, 4.564, 6.413], [8.996, 2.48, 15.314], [4.248, 5.209, 7.707], [5.194, 10.38, 12.026], [0.502, 3.486, 10.527], [2.272, 4.517, 13.857], [9.464, 3.878, 10.79], [0.328, 7.123, 9.009], [9.873, 6.595, 15.756], [3.086, 4.318, 15.248], [1.607, 4.395, 11.272], [0.644, 3.569, 8.918], [4.739, 2.2, 7.763], [10.146, 8.079, 6.635], [4.772, 8.794, 7.024], [8.452, 4.967, 11.372], [6.522, 4.073, 8.098], [7.016, 1.912, 6.485], [3.622, 9.763, 9.203], [6.17, 6.789, 8.145], [7.002, 6.25, 15.043], [5.922, 2.996, 7.007], [5.887, 7.631, 6.771], [7.612, 0.774, 10.47], [8.675, 8.676, 7.119], [7.628, 8.49, 14.221], [8.685, 10.321, 7.168], [0.614, 2.006, 11.127], [0.257, 4.085, 6.31], [2.465, 3.141, 6.935], [8.895, 5.246, 12.878], [2.119, 8.528, 7.453], [7.323, 1.287, 8.934], [10.026, 3.853, 7.764], [3.101, 0.407, 6.867], [5.366, 3.873, 5.747], [5.534, 5.212, 11.593], [0.922, 7.451, 7.516], [6.935, 1.982, 13.162], [8.069, 1.603, 14.28], [9.201, 5.213, 8.164], [8.008, 9.288, 15.67], [5.094, 5.585, 10.09], [3.167, 1.871, 7.615], [7.318, 8.254, 6.281], [9.574, 2.132, 23.934], [8.219, 9.136, 25.395], [2.969, 5.631, 25.405], [8.219, 5.631, 25.396], [9.587, 5.63, 23.928], [6.918, 3.879, 25.034], [9.587, 9.133, 23.926], [1.605, 9.249, 21.823], [4.108, 8.994, 21.842], [9.301, 8.984, 21.751], [1.672, 7.381, 25.035], [6.924, 7.382, 25.026], [1.152, 2.192, 17.953], [8.161, 0.396, 23.445], [5.769, 2.134, 25.463], [0.098, 5.788, 20.097], [0.263, 2.102, 19.722], [2.911, 3.874, 23.454], [0.136, 6.039, 17.984], [1.664, 0.384, 25.042], [9.302, 5.556, 21.686], [1.543, 2.101, 21.362], [8.93, 3.292, 19.509], [3.839, 3.964, 19.846], [5.051, 2.282, 19.921], [0.517, 2.132, 25.464], [5.44, 3.879, 23.65], [5.56, 0.774, 17.052], [2.537, 3.939, 21.36], [4.335, 5.632, 23.932], [0.191, 3.879, 23.652], [5.779, 5.637, 25.454], [9.402, 0.361, 19.84], [0.991, 7.616, 19.968], [2.923, 7.384, 23.45], [5.439, 0.386, 23.65], [4.323, 2.133, 23.941], [2.925, 2.776, 15.711], [2.76, 0.44, 21.381], [4.044, 5.739, 21.742], [5.78, 9.13, 25.456], [6.413, 3.873, 19.646], [5.45, 7.383, 23.638], [1.529, 5.756, 21.585], [6.918, 0.384, 25.033], [6.896, 9.379, 21.198], [4.334, 9.133, 23.934], [8.674, 6.462, 17.494], [2.96, 2.135, 25.423], [2.629, 7.459, 21.387], [8.162, 3.873, 23.446], [7.886, 3.762, 21.275], [0.528, 5.635, 25.459], [3.766, 7.539, 19.662], [2.968, 9.135, 25.406], [4.011, 2.251, 21.787], [0.191, 0.386, 23.651], [2.91, 0.395, 23.455], [5.243, 5.56, 20.015], [6.725, 2.025, 21.35], [1.666, 3.879, 25.041], [8.211, 2.134, 25.414], [6.791, 5.507, 21.509], [0.202, 7.382, 23.642], [10.517, 2.01, 14.931], [8.174, 7.384, 23.441], [8.036, 0.523, 21.368], [7.824, 7.284, 21.278], [9.307, 2.179, 21.816], [0.527, 9.129, 25.457], [0.981, 4.016, 19.929], [8.829, 6.904, 19.532], [1.478, 7.954, 13.141], [2.501, 1.568, 16.978], [6.285, 7.349, 19.979], [4.846, 8.998, 12.806], [5.232, 9.049, 20.125], [2.38, 8.022, 17.162], [1.744, 7.477, 14.858], [5.114, 5.896, 17.991], [5.705, 7.67, 14.016], [3.982, 1.761, 18.118], [6.863, 10.346, 15.928], [1.978, 9.717, 13.858], [2.246, 5.213, 16.366], [2.692, 9.323, 15.548], [8.786, 2.135, 16.926], [8.021, 8.229, 16.897], [0.202, 9.376, 20.361], [4.395, 0.351, 20.2], [7.624, 2.987, 18.042], [8.821, 6.718, 14.08], [2.469, 6.648, 12.318], [5.949, 6.453, 12.529], [1.5, 0.235, 19.704], [0.292, 0.264, 14.527], [3.881, 0.134, 16.068], [6.504, 4.294, 15.332], [5.242, 9.302, 18.103], [4.334, 7.578, 17.53], [6.197, 2.728, 16.607], [1.444, 0.012, 16.194], [6.617, 1.399, 18.736], [8.556, 4.008, 15.154], [9.502, 9.821, 15.374], [1.213, 6.618, 16.503], [7.635, 4.795, 17.443], [4.461, 8.022, 15.524]]}, "run_times": ["melt and quench of 2 cells with the learned potential PET-MAD, 64 runs (180 atoms): 2,502 to 6,397 s each on 4 vCPUs (AMD EPYC, Intel Xeon).", "r²SCAN relaxation, 127 runs (180 atoms): 124 to 801 s each on 16 vCPUs (AMD EPYC, Intel Xeon).", "HSE06 single point, 4 runs (180 atoms): 538 to 1,555 s each on 16 vCPUs (AMD EPYC, Intel Xeon)."]}